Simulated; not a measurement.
{"formula": "LuVO4", "space_group": "I4_1/amd", "property": "relaxed structure and ground state", "method": {"name": "optB86b-vdW", "program": "VASP 6.6.1", "in_general": "The crystal is relaxed with density functional theory in VASP, a plane-wave PAW code, using optB86b-vdW, a nonlocal van der Waals functional, with spin. DFT starts from a learned potential's guess (PET-MAD or PET-OMat) where that lies near the starting structure, and from the starting structure too where the guess goes far. A few collinear magnetic orders are tried wherever a moment survives, and the relaxation keeps the starting symmetry unless such an order lowers it. All this is at 0 K, for perfectly ordered crystals, without zero-point energy, spin–orbit coupling or a Hubbard U. VASP gives the energies, forces and stresses, and our own optimiser moves the atoms and the cell, with the stress corrected for the finite cutoff."}, "structure": {"origin_choice": 2, "cell": {"a": 7.038, "c": 6.225}, "sites": [["Lu", "4a", 0, 0.75, 0.125], ["V", "4b", 0, 0.25, 0.375], ["O", "16h", 0, 0.0626, 0.1993]], "relaxed_in": "optB86b-vdW", "starting_structure": "a measured one from the Crystallography Open Database", "before_relaxation": {"space_group": "I4_1/amd", "origin_choice": 2, "cell": {"a": 7.023, "c": 6.23}, "sites": [["Lu", "4a", 0, 0.75, 0.125], ["V", "4b", 0, 0.25, 0.375], ["O", "16h", 0, 0.0638, 0.2039]]}}, "values": {"volume_Å3_per_atom": 12.85, "density_g_per_cm3": 6.24, "formation_energy_eV_per_atom": -3.153, "band_gap_eV": 2.89, "least_direct_gap_eV": 2.89, "magnetic_order": "none"}, "measured": ["Measured at 298 K: a = 7.023 Å and c = 6.230 Å (Patwe et al., American Mineralogist, 2009; COD 9013518). The relaxed volume is 0.3% larger. In the measured cell, the relaxed fractional coordinates put every atom within 0.03 Å of its measured place."], "notes_on_the_results": {"notes": ["Relaxed LuVO₄: space group I4_1/amd, 12 atoms in the primitive cell, 12.85 Å³ per atom, 6.24 g/cm³", "Neighbours: Lu has 8 O (4 at 2.25 and 4 at 2.41 Å) [distorted LuO₈ triangular dodecahedron]. V has 4 O at 1.71 Å [VO₄ tetrahedron, angles 101 to 114°]. O has 1 V at 1.71 Å and 2 Lu at 2.25 and 2.41 Å. The shortest Lu–V distance is 3.11 Å, Lu–Lu 3.85 Å and V–V 3.85 Å.", "Formation energy: −3.153 eV per atom, from hcp Lu (space group P6_3/mmc), bcc V (space group Im-3m) and O₂ molecules.", "Magnetism: no moments survive from a start with parallel spins.", "Band gap (optB86b-vdW): 2.89 eV, direct, at Γ."]}, "run_times": {"this_calculation": ["VASP, optB86b-vdW single point, 2 runs (12 atoms): 67 s (3×3×3 k-mesh, spin-polarised, light settings) and 92 s (5×5×5 k-mesh) on 16 vCPUs.", "The learned potential PET-OMat, finite-difference Hessian to precondition DFT's relaxation (12 atoms): 10 s on 4 vCPUs (AMD EPYC).", "VASP, optB86b-vdW relaxation (12 atoms, 3×3×3 k-mesh, 4 steps): 2.3 min on 16 vCPUs (AMD EPYC).", "VASP, optB86b-vdW single point with band energies (12 atoms, 4×4×4 k-mesh, bands at 64 k-points): 2.6 min on 16 vCPUs (Intel Xeon).", "Together these used 2.0 vCPU-hours."]}}